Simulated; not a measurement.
{"formula": "RhAuBi4", "space_group": "C2/c", "property": "optical response and colour of a metal", "method": {"name": "r²SCAN+rVV10", "program": "dft", "known_error": "In our tests on 21 metals, its reflectance near 633 nm missed the measured one by 4 percentage points in the median, but by 19 to 28 in copper, TiN and AuAl₂, and in an earlier test by 38 in VN."}, "notes": ["The spectrum is that of independent particles, without local fields or spin–orbit coupling. The free electrons' damping isn't calculated, but taken as 0.1 eV. The transitions between bands are smeared by 0.1 eV, and their lifetimes, which would smooth peaks and dips, are left out.", "A reflectance is a flat surface's at normal incidence, and the colour is that of its mirror reflection in daylight. They and ε are means over polarisations. The film is free-standing and has that mean ε, and the sunlight is AM1.5G. The sphere is far smaller than the wavelength, and a value for a range is a mean over photon energy. The dip is the lowest clear local minimum from 390 to 750 nm, and its place is only rough.", "The lowest plasmon is taken as the first energy at which ε₁ rises through zero with an ε₂ under 2, or under 5 if that zero is sharp. The strongest peak of energy loss can lie far higher. Over 8 eV ε₁ often grazes zero, so the plasmon can be many eV wide, and another zero could have counted. Its energy hasn't been tested against measurement."], "caution": "The crystal's structure or ground state is in some doubt; see the notes after the results.", "structure": {"cell": {"a": 8.769, "b": 12.968, "c": 6.347, "beta": 119.22}, "sites": [["Rh", "4e", 0, 0.0097, 0.25], ["Au", "4e", 0, 0.373, 0.25], ["Bi", "8f", 0.1316, 0.1696, 0.5995], ["Bi", "8f", 0.2182, 0.4358, 0.814]], "relaxed_in": "r²SCAN+rVV10", "starting_structure": "a calculated one from the Alexandria database"}, "values": {"unscreened_plasma_energy_of_free_electrons_eV": 3.31, "least_unscreened_plasma_energy_over_polarisations_eV": 2.92, "polarisation_of_plasmon_and_onset": "in the direction in which the crystal conducts best", "lowest_plasmon_eV": 15.41, "interband_onset_eV": null, "reflectance_percent": {"450 nm": 56, "550 nm": 56, "633 nm": 58, "650 nm": 58}, "permittivity_at_633_nm": {"ε1": 0.57, "ε2": 27}, "dip_in_reflectance": {"wavelength_nm": 500, "reflectance_percent": 55}, "interband_ε2": {"0.5 eV": 52, "0.75 eV": 46, "1 eV": 41, "1.25 eV": 37, "1.5 eV": 31, "2 eV": 26, "3 eV": 21, "5 eV": 7.5}, "colour_CIELAB": {"L*": 80, "a*": 1, "b*": 1, "C*": 1}, "sunlight_absorbed_by_an_opaque_piece_percent": 40, "daylight_through_a_10_nm_film_percent": 18, "width_of_hyperbolic_range_eV": 0.0, "absorption_of_a_small_sphere_in_water_um2_per_um3": {"400 to 700 nm": 11, "700 to 1350 nm": 4.2}, "mean_interband_ε2_from_800_to_2500_nm": 41}, "ground_state": {"method": "r²SCAN+rVV10", "program": "dft", "energy_above_hull_meV_per_atom": 79, "magnetic_order": "none"}, "notes_on_the_results": {"notes": ["The free electrons' plasma energy is 3.31 eV (3.7 at 12° from a, 3.3 at 17° from c and 2.9 along b). The plasmon is given for light polarised in the direction in which the crystal conducts best. That polarisation's ε₁ first rises through zero at 0.68 eV, but with an ε₂ of 54 that is too damped to count as a plasmon. The lowest zero that is sharp, or has little loss, is the plasmon at 15.41 eV.", "For light polarised in the direction in which the crystal conducts best, the ε₂ of the transitions between bands is already over 1 at 0.3 eV, the lowest energy that is looked at, so no onset is given. A clear window, in which it stays under 1 just above the plasmon, is looked for only where the plasmon lies under 5 eV.", "At 633 nm, by axis, ε is −3.3 + 26i at 11° from a, 0.01 + 30i along b and 5.0 + 24i at 40° from c. Depending on the polarisation, the reflectance runs from 53 to 60%, a contrast of 7 points.", "The absorption of a small sphere of it in water has no strong, clear peak between 0.5 and 5 eV, but rises to 66 μm² per μm³ by 5 eV. The sphere's plasmon needs ε₁ near −3.5 and a small ε₂.", "From 1.74 eV to 2.90 eV, ε₁ is negative for one polarisation and positive for another, and that is the widest of several such stretches. But to count as hyperbolic it has to be larger in size than ε₂ in both, and no such range is 0.05 eV wide. Within that stretch it comes nearest at 2.28 eV, where ε is −3.1 + 24i along b and 4.6 + 24i at 44° from c.", "The remaining notes are on the crystal's structure and ground state.", "Another structure of this formula, one from Alexandria in space group P4/mmm, lies 49 meV per atom below the crystal."]}, "run_times": {"this_property": ["r²SCAN+rVV10 single point with independent-particle optics (12 atoms, 192 k-points, 48-point k-mesh for the optics, 194 bands, k·p interpolation between the k-points): 59 s on 16 vCPUs (Intel Xeon)."]}}